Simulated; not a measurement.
{"formula": "FeTiO3", "space_group": "P1", "property": "piezoelectric response", "method": {"name": "r²SCAN+U (U = 2.5 eV on Fe and 1.4 eV on Ti), from the Berry phases and stresses of strained cells, the Born charges and the vibrations at Γ, at 0 K, with those charges from Berry phases, and with the electronic permittivity in HSE06, in its magnetic order", "program": "dft", "known_error": "In our tests of r²SCAN on three crystals like wurtzite, d₃₃ was 2 to 20% from the measured one, and a soft crystal's coefficients, or those whose electrons' and atoms' parts largely cancel, can be much further off; none of those tests was on a magnet."}, "notes": ["Perturbation theory here doesn't take r²SCAN with spin, so the electronic permittivity, on which k² and g rest in part, is HSE06's. In our tests HSE06's electronic permittivity was 5% below the measured one in MnO, and 7 to 25% below PBEsol+U's in four oxides.", "The coefficients are the independent ones of one domain, in Voigt's notation, with x along a and y in the plane of a and b. e is for a held strain, and d for a free crystal.", "The remaining notes are on the crystal's structure and ground state.", "The crystal's structure is within 0.1 Å of space group P-1.", "In our tests on oxides, the gap in r²SCAN with a U missed measured ones by 0.5 eV on average, and was about as often too wide as too narrow.", "r²SCAN+U can choose the wrong magnetic order, or give one to a crystal that really has none.", "With a U, an order of the d orbitals can distort a crystal far more than it really does."], "values": {"largest_longitudinal_e_C_per_m2": 0.46, "largest_longitudinal_d_pC_per_N": 2.7, "largest_shear_d_pC_per_N": 4.5, "size_of_hydrostatic_d_pC_per_N": 0.7, "largest_longitudinal_g_mV_m_per_N": 14.9, "largest_thickness_coupling_k2_percent": 0.4, "largest_shear_thickness_coupling_k2_percent": 0.7, "largest_clamped_film_e31f_C_per_m2": 0.33, "largest_harvesting_figure_GPa": 0.7, "e_C_per_m2": {"e11": 0.28, "e12": -0.03, "e13": 0.15, "e14": 0.09, "e15": -0.14, "e16": 0.12, "e21": 0.07, "e22": 0.3, "e23": -0.06, "e24": 0.06, "e25": 0.03, "e26": 0.17, "e31": -0.05, "e32": 0.06, "e33": -0.05, "e34": 0.12, "e35": 0.17, "e36": 0.1}, "d_pC_per_N": {"d11": 1.0, "d12": -0.8, "d13": 0.4, "d14": 1.5, "d15": -2.5, "d16": 1.3, "d21": -0.3, "d22": 1.4, "d23": -0.8, "d24": 0.8, "d25": 0.3, "d26": 2.1, "d31": -0.2, "d32": 0.3, "d33": -0.3, "d34": 2.0, "d35": 3.1, "d36": 1.1}}, "structure": {"cell": {"a": 5.078, "b": 5.108, "c": 5.515, "alpha": 63.23, "beta": 89.99, "gamma": 60.24}, "sites": [["Fe", "1a", 0, 0, 0], ["Fe", "1a", 0.2948, 0.4211, 0.8707], ["Ti", "1a", 0.5012, 0.002, 0.497], ["Ti", "1a", 0.791, 0.4189, 0.3739], ["O", "1a", 0.0817, 0.2237, 0.1917], ["O", "1a", 0.2027, 0.1983, 0.6662], ["O", "1a", 0.426, 0.4856, 0.2057], ["O", "1a", 0.585, 0.5438, 0.6675], ["O", "1a", 0.6947, 0.8758, 0.2057], ["O", "1a", 0.8633, 0.9314, 0.6752]], "relaxed_in": "r²SCAN+U (U = 2.5 eV on Fe and 1.4 eV on Ti)", "starting_structure": "a measured one from the Crystallography Open Database"}, "ground_state": {"method": "r²SCAN+U", "program": "dft", "energy_above_hull_meV_per_atom": 0, "magnetic_order": "antiferromagnetic"}, "notes_on_the_results": {"notes": ["Elastic constants, with the atoms free and no field: C₁₁ = 316, C₁₂ = 169, C₁₃ = 122, C₂₂ = 310, C₂₃ = 118, C₃₃ = 251, C₄₄ = 55.8, C₅₅ = 52.5 and C₆₆ = 76.7 GPa, among others.", "The longitudinal e is largest in size along (x, y, z) = (0.52, 0.79, 0.33), at +0.46 C/m². Of that, +0.03 comes from the electrons with the atoms held, and +0.43 from the atoms' shifts.", "A plate's most nearly longitudinal thickness vibration has a coupling k² of up to 0.4%, with the plate's normal along (x, y, z) = (0.47, 0.72, 0.51). Along it, the static permittivity with the cell held is 21.4, and the stiffness against stretching is 300 GPa. A shear thickness vibration's k² is up to 0.7%, with the normal along (x, y, z) = (−0.28, 0.35, 0.89). Its motion is along (x, y, z) = (0.84, 0.53, 0.06), with an e of 0.27 C/m² in size and a stiffness at zero field of 63.7 GPa. The static permittivity along that normal is 17.2.", "In a film that its substrate holds in the plane, the transverse coefficient e₃₁,f, which is the charge on its faces for a stretch in the plane, is up to 0.33 C/m² in size, with the film's normal along (x, y, z) = (−0.60, 0.15, 0.78). With that normal, e₃₁,f is +0.33 C/m² for a stretch along (x, y, z) = (0.58, 0.76, 0.30), against +0.20 for one across that. Of the +0.33, −0.02 comes from the electrons with the atoms held, and +0.35 from the atoms' shifts, to which the vibration at 198 cm⁻¹ (84% Fe and 10% O, by kinetic energy) gives +0.39. The harvesting figure e₃₁,f²/ε is up to 0.7 GPa, with the normal along (x, y, z) = (−0.53, 0.10, 0.84), where the film's relative permittivity is 18.2.", "In size, the largest longitudinal d is 2.7 pC/N, along (x, y, z) = (−0.74, 0.05, 0.67). The largest voltage coefficient g of a plate with electrodes on its faces, which is d over the free crystal's permittivity, both along its normal, is 14.9 mV m/N, along (x, y, z) = (−0.66, 0.04, 0.75). The largest shear coefficient of any cut is 4.5 pC/N in size, with the field along (x, y, z) = (−0.21, 0.55, 0.81), and the shear in a plane that contains the field. The hydrostatic coefficient, which is the polarisation that an equal pressure on all sides gives, is 0.7 pC/N in size.", "For comparison, the crystal was relaxed again and calculated wholly in PBEsol, with a U of 3.5 eV on Fe. Its volume there is 1.5% smaller. That gives a largest longitudinal e of 0.49 C/m² and d of 3.1 pC/N. That relaxation, and any run in PBEsol with phonons or Berry phases, count in this record's times, but not in its values.", "The remaining notes are on the crystal's structure and ground state.", "The crystal's relaxation began in space group R-3 with 10 atoms in the primitive cell, and didn't keep that symmetry."]}, "run_times": {"this_property": ["r²SCAN+U finite-difference Γ-point phonons with their ground state (20 atoms, 80 k-points, spin-polarised): 2.0 h on 16 vCPUs (AMD EPYC).", "r²SCAN+U single point with Berry-phase polarisation, 74 runs (20 atoms, spin-polarised): from 81 s (75 k-points) to 4.0 min (144 k-points) on 16 vCPUs (AMD EPYC), summing to 3.6 h.", "HSE06 single point (20 atoms, 24 k-points, spin-polarised): 15 min on 16 vCPUs (AMD EPYC).", "HSE06 DFPT permittivity and Born charges with their ground state (20 atoms, 24 k-points, spin-polarised): 52 min on 32 vCPUs (AMD EPYC).", "PBEsol+U single point, 4 runs (20 atoms, spin-polarised): from 15 s (24 k-points, light settings) to 35 s (48 k-points) on 4 vCPUs (AMD EPYC), summing to 1.7 min.", "PBEsol+U search for the lowest filling of the orbitals, 2 runs (20 atoms, 18 k-points, spin-polarised, light settings): 21 to 71 s each on 4 vCPUs (AMD EPYC).", "PBEsol+U relaxation, 2 runs (20 atoms, spin-polarised): 39 s (48 k-points, 9 steps) and 66 s (192 k-points, 2 steps) on 16 vCPUs (AMD EPYC).", "PBEsol+U single point with band energies, 2 runs (20 atoms, 192 k-points, spin-polarised): 32 s (bands at 45 k-points) and 46 s (bands at 133 k-points) on 16 vCPUs (AMD EPYC).", "PBEsol+U DFPT Γ-point phonons, permittivity and Born charges with their ground state (20 atoms, 80 k-points, 96-point k-mesh for the field's response in a reduced basis, spin-polarised): 2.2 h on 16 vCPUs (AMD EPYC).", "PBEsol+U single point with Berry-phase polarisation, 13 runs (20 atoms, 168 k-points, spin-polarised): 1.8 to 3.2 min each on 16 vCPUs (AMD EPYC), summing to 32 min.", "Together these used 167 vCPU-hours."]}}